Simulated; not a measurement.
{"formula": "RbCrP2Se5S2", "space_group": "C2", "property": "magnetic ground state among collinear orders", "method": {"name": "r²SCAN+rVV10", "program": "dft", "known_error": "On insulators without a U in our tests, it told rightly whether a magnet has a net moment or is an antiferromagnet in 124 of 135, missed measured ordered moments by 0.4 μB on average, and gave an order to 9 of 22 that really have none. Its competing phases and elements may have used any of our builds. Put on one zero, their energies agreed within 0.13 meV per atom in nine of ten, but about one magnetic run in fifty ended in another state."}, "notes": ["The moments are spins alone, and a site's is that within a sphere whose radius is about 0.4 of its atom's shortest bond.", "Without a U, the gap in r²SCAN+rVV10 of a compound with moments on an open d shell can be several times too narrow."], "caution": "Some of these results are doubtful; see the notes after them.", "values": {"magnetic_order": "antiferromagnetic", "kind_of_order_is_decided_in_this_method": true, "net_moment_μB_per_formula_unit": 0.0, "site_moments_μB": {"Cr": [2.76, -2.76]}, "list_of_orders": [{"order": "the ground state's order (spins opposed in all of the Cr–Cr pairs at 6.65 Å and none at 6.73 Å)", "energy_meV_per_magnetic_atom": -6.8}, {"order": "spins opposed in all of the Cr–Cr pairs at 6.65 Å and all at 6.73 Å", "energy_meV_per_magnetic_atom": -6.1}, {"order": "spins opposed in half of the Cr–Cr pairs at 6.65 Å and none at 6.73 Å", "energy_meV_per_magnetic_atom": -4.6}, {"order": "spins opposed in half of the Cr–Cr pairs at 6.65 Å and all at 6.73 Å", "energy_meV_per_magnetic_atom": -4.2}, {"order": "parallel spins", "energy_meV_per_magnetic_atom": 0}]}, "structure": {"cell": {"a": 8.9, "b": 9.87, "c": 6.728, "beta": 99.9}, "sites": [["Rb", "2a", 0, 0, 0], ["Cr", "2b", 0, 0.5171, 0.5], ["P", "4c", 0.2073, 0.1645, 0.5777], ["Se", "2b", 0, 0.0229, 0.5], ["Se", "4c", 0.1505, 0.343, 0.7402], ["Se", "4c", 0.1836, 0.6933, 0.6862], ["S", "4c", 0.1503, 0.5409, 0.2364]], "relaxed_in": "r²SCAN+rVV10", "starting_structure": "a calculated one from the Open Quantum Materials Database"}, "ground_state": {"method": "r²SCAN+rVV10", "program": "dft", "energy_above_hull_meV_per_atom": 1}, "notes_on_the_results": {"notes": ["By their coarse meshes of k-points, the list's energies can be several meV off.", "The crystal's relaxation moved far from the starting structure.", "Spins are opposed in all of the Cr–Cr pairs at 6.65 Å and in none at 6.73 Å. The spins form alternating (010) layers, 4.9 Å apart. With its spins parallel, the net moment is 3.00 μB per formula unit, which counts the spin outside the spheres too.", "This is the lowest state found from seven collinear starts. The list's distances and energies, per Cr, are from rougher runs with fewer k-points, on the structure relaxed from parallel spins. With the full k-points, and relaxed only where that promised a gain, this state lies 6.7 meV per Cr below parallel spins. Relaxing this order promised next to no gain, so its structure is the one to which the parallel start relaxed. The list leaves out further states, from +0.1 up."]}}